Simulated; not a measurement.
{"formula": "MgSn3", "space_group": "P6_3/mmc", "property": "relaxed structure and formation energy", "method": {"name": "r²SCAN", "program": "dft", "known_error": "On alloys and other crystals with few anions or none in our tests, it missed measured formation enthalpies by 0.05 eV per atom and volumes by 1.5% on average. Its competing phases and elements may have used any of our builds. Put on one zero, their energies agreed within 0.13 meV per atom in nine of ten, but about one magnetic run in fifty ended in another state."}, "notes": ["A learned potential took the relaxation's first steps, and DFT finished it. No distortion of lower symmetry was looked for, except any that an order of spins or orbitals brings, so the crystal may be unstable against one.", "The values with spin–orbit coupling rest on a further run, with no atom moved. All the others leave it out.", "The hull is built from a list of measured and predicted phases of these elements, in the same method. Most of those were relaxed by a learned potential and then loosely by DFT, which in a few left the potential's cell as it was.", "The states at the Fermi level are averaged over about 0.1 eV.", "The formation energy is relative to hcp Mg and grey Sn.", "The relaxed crystal is itself among the listed phases, one from the Materials Project.", "r²SCAN puts grey tin, the reference for Sn, about 0.1 eV per atom too far below white tin, the metal (against the real difference in Mehl et al., arXiv:2010.07168). So a metal's formation energy can be about 0.1 eV too high for each Sn atom, as our fit to measured intermetallics also finds, with a wide scatter. That changes its energy above the hull only where elemental Sn is a competing phase."], "values": {"formation_energy_eV_per_atom": 0.102, "energy_above_hull_meV_per_atom": 199, "cohesive_energy_eV_per_atom": 2.77, "band_gap_eV": 0.0, "states_at_fermi_level_per_eV_per_atom": 0.48, "unenhanced_sommerfeld_coefficient_mJ_per_K2_per_mol_of_atoms": 1.13, "density_g_per_cm3": 6.19, "volume_Å3_per_atom": 25.5, "magnetic_order": "none", "formation_energy_with_spin_orbit_eV_per_atom": 0.106, "band_gap_with_spin_orbit_eV": 0.0, "states_at_fermi_level_with_spin_orbit_per_eV_per_atom": 0.49, "dimensions_of_bonding": 3, "is_polar": false, "nearest_neighbours_Å": {"Sn–Sn": 3.23, "Mg–Sn": 3.26}, "neighbours": {"Mg": "12 Sn (6 at 3.26 and 6 at 3.34 Å) [anticuboctahedron]", "Sn": "8 Sn (2 at 3.23, 2 at 3.29 and 4 at 3.36 Å) and 4 Mg (2 at 3.26 and 2 at 3.34 Å)"}, "lowest_mixture_of_other_formulas": [{"formula": "Sn", "share_of_atoms": 0.625}, {"formula": "Mg2Sn", "space_group": "Fm-3m", "share_of_atoms": 0.375, "formation_energy_eV_per_atom": -0.26, "structure_is_from": "the Materials Project"}], "energy_above_that_mixture_meV_per_atom": 199}, "structure": {"cell": {"a": 6.523, "c": 5.536}, "sites": [["Mg", "2c", "1/3", "2/3", 0.25], ["Sn", "6h", 0.832, 0.664, 0.25]], "relaxed_in": "r²SCAN", "before_relaxation": {"source": "a calculated one from the Materials Project", "space_group": "P6_3/mmc", "cell": {"a": 6.496, "c": 5.585}, "sites": [["Mg", "2c", "1/3", "2/3", 0.25], ["Sn", "6h", 0.8319, 0.6638, 0.25]]}}, "notes_on_the_results": {"notes": ["Another structure of this formula, one from the Materials Project in space group Pm-3m, lies 12 meV per atom below the crystal. That structure has a formation energy of 0.089 eV per atom and 25.2 Å³ per atom, and is listed with 4 atoms in its primitive cell. On its own mesh of k-points, that structure's gap is zero in r²SCAN.", "No moments survive from a start with parallel spins."]}, "run_times": {"relaxation_and_ground_state": ["The learned potential PET-MAD, first guess at the structure, which DFT may not use (8 atoms): 12 s on 4 vCPUs (AMD EPYC).", "r²SCAN single point, 3 runs (8 atoms): from 7 s (4×4×4 k-mesh, spin-polarised) to 12 s (252 k-points, spin-polarised, light settings) on 4 vCPUs, summing to 26 s.", "r²SCAN relaxation (8 atoms, 252 k-points, 7 steps): 28 s on 4 vCPUs (Intel Xeon).", "r²SCAN relaxation (8 atoms, 576 k-points, 5 steps): 14 s on 16 vCPUs (Intel Xeon).", "r²SCAN single point with band energies (8 atoms, 252 k-points, bands at 106 k-points): 35 s on 4 vCPUs (Intel Xeon).", "r²SCAN single point with density of states (8 atoms, 150 k-points, 1,200-point k-mesh for the density of states): 19 s on 4 vCPUs (Intel Xeon).", "r²SCAN+SOC single point with density of states (8 atoms, 150 k-points, 1,200-point k-mesh for the density of states): 20 s on 16 vCPUs (Intel Xeon).", "Together these used 17 vCPU-minutes."]}}